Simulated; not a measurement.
{"formula": "AcNiSbH", "space_group": "P3m1", "property": "Bader charges", "method": {"name": "r²SCAN, with Bader's analysis of the density", "program": "our DFT code", "known_error": "In our tests on over 100 crystals, our DFT code's and VASP's mean charges of an element differed by 0.01 e in the median, and by about 0.3 e at most, in perchlorates, where our DFT code's match a calculation with all the electrons."}, "notes": ["A Bader charge is not an oxidation state: in a salt it's usually smaller, and in an alloy it also counts how the atoms share the space.", "Our own script averages the atoms' charges, and gives any maximum of the density on a bond between two like atoms of a non-metal or metalloid to those atoms.", "Electrons between the atoms, as in an electride, count as an atom's unless the density has a maximum there.", "The values leave out spin–orbit coupling."], "values": {"mean_charges_e": {"Ac": 1.79, "Ni": -0.31, "Sb": -0.98, "H": -0.5}, "mean_basin_volumes_Å3": {"Ac": 24.7, "Ni": 16.2, "Sb": 31.5, "H": 6.9}}, "structure": {"cell": {"a": 4.451, "c": 4.626}, "sites": [["Ac", "1a", 0, 0, 0], ["Ni", "1b", "1/3", "2/3", 0.4262], ["Sb", "1c", "2/3", "1/3", 0.5086], ["H", "1b", "1/3", "2/3", 0.0886]], "relaxed_in": "r²SCAN", "starting_structure": "a calculated one from the Alexandria database"}, "ground_state": {"method": "r²SCAN", "program": "our DFT code", "energy_above_hull_meV_per_atom": 0, "magnetic_order": "none"}, "run_times": {"this_property": ["Our DFT code, r²SCAN single point with Bader charges (4 atoms, 15×15×15 k-mesh): 26 s on 4 vCPUs (AMD EPYC)."]}}